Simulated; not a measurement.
{"formula": "CuCoSe4", "space_group": "P2_1/c", "property": "electric field gradients and quadrupole couplings", "method": {"name": "r²SCAN", "program": "dft", "known_error": "In our tests on 74 crystals, none a known magnet or with a U, 83 quadrupole couplings lay typically 10% from the measured ones, but small ones can be far off, and in four salts with nearly degenerate d orbitals Fe's Mössbauer splittings were mostly 1.6 to 3 times too large."}, "notes": ["The gradients are for atoms at rest. Vzz is the tensor's principal value of largest size. A coupling is the size of eQVzz/h, for the isotope's tabulated quadrupole moment Q (Stone, IAEA, INDC(NDS)-0833, 2021). A site's number counts its element's sites in the structure's order.", "The gradients are those of the magnetic state, whose order, uneven filling of the orbitals or slight distortion can give a site a gradient or an asymmetry that the structure's symmetry forbids. Where it makes a site's atoms differ, the largest is given. An NQR line leaves out the hyperfine field of that order, which would split it.", "The remaining notes are on the crystal's structure and ground state.", "Without a U, r²SCAN can turn an insulating sulfide or selenide with moments into a metal, as r²SCAN did GaV₄S₈ in our tests, though most such metals had no gap in HSE06 either.", "r²SCAN can give a metal moments that are too large, or that the real one lacks, and can choose the wrong order."], "caution": "Some of these results are doubtful; see the notes after them.", "structure": {"cell": {"a": 6.083, "b": 5.94, "c": 5.953, "beta": 91.32}, "sites": [["Cu", "2a", 0, 0, 0], ["Co", "2d", 0.5, 0, 0.5], ["Se", "4e", 0.1238, 0.1072, 0.3906], ["Se", "4e", 0.3983, 0.6257, 0.374]], "relaxed_in": "r²SCAN", "starting_structure": "a guess, made by putting other elements into another crystal's structure, and relaxing or resizing it with learned potentials"}, "values": {"sites": {"Cu": {"Vzz_1e21_V_per_m2": 0.98, "asymmetry": 0.9, "Vzz_axis": "at 45° to its shortest bond (to Se)", "isotope": "63Cu", "quadrupole_coupling_size_MHz": 5.2, "highest_NQR_line_MHz": 2.92}, "Co": {"Vzz_1e21_V_per_m2": -2.14, "asymmetry": 0.49, "isotope": "59Co", "quadrupole_coupling_size_MHz": 21.7, "highest_NQR_line_MHz": 4.53}, "Se1": {"Vzz_1e21_V_per_m2": 36.8, "asymmetry": 0.13}, "Se2": {"Vzz_1e21_V_per_m2": 34.9, "asymmetry": 0.39}}}, "ground_state": {"method": "r²SCAN", "program": "dft", "energy_above_hull_meV_per_atom": 18, "magnetic_order": "ferromagnetic"}, "notes_on_the_results": {"notes": ["By Löwdin's projections, Cu's d orbitals hold 9.70 electrons, and dxy + dx²−y² − (dxz + dyz)/2 − dz² is +0.02, with z along the axis of Vzz. These counts move charge from anions to cations, so they compare only between sites with like neighbours, and to about 0.03 electron. A positive imbalance makes Vzz more positive, but uneven p orbitals, which aren't counted, often outweigh it.", "At Co, Se1 and Se2, a coarser mesh of k-points may change the gradient by up to a quarter, or by 0.04 × 10²¹ V/m² where it is small.", "Where the asymmetry is near 1, Vzz's sign and axis say little."]}, "run_times": {"this_property": ["r²SCAN single point with electric field gradients, 2 runs (12 atoms, spin-polarised): 1.8 min (400 k-points) and 2.9 min (896 k-points) on 16 vCPUs (AMD EPYC).", "r²SCAN single point (12 atoms, 512 k-points, spin-polarised): 2.5 min on 16 vCPUs (AMD EPYC).", "Together these used 1.9 vCPU-hours."]}}